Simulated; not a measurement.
{"fragment": "Al(N(CH3)2)Cl", "formula": "AlC2H6NCl", "face": "Al₃Sc(111)", "about": "Part of a network of reactions for the thermal atomic layer deposition of Al3Sc on itself. The slab was cut from the crystal at rev-vdW-DF2's lattice (a = 4.094 Å), and is 7.3 Å thick, with its lowest 50% of atoms held and Al and Sc outermost. In rev-vdW-DF2 it had the lowest surface energy of 9 endings of 5 low-index faces that aren't polar, each in its smallest cell, at chemical potentials midway between those of the film's equilibria with its two neighbouring solids. In rev-vdW-DF2's tests of this slab with Cl, CO and an adatom, a finer k-mesh than the energies' moved an energy of adsorption by up to 0.03 eV (2.3%), a wider cell (where the site was the same) by 0.04 eV (2.8%), and more held layers by 0.11 eV (7.6%), where the percentages are of those energies' mean size.", "method": "Plane-wave PAW DFT. rev-vdW-DF2 made the structures and vibrations, from starts that learned potentials proposed, and r²SCAN+rVV10, optB88-vdW and RPBE are single points on those structures. optB88-vdW is close kin to rev-vdW-DF2, so their agreement shows little, and RPBE has no dispersion, so it binds large fragments too weakly. A star marks what is adsorbed. Each fragment is alone in its cell on a clean face, where a film that grows is crowded and rough. Energies are electronic, with no zero-point energy unless they say so. The slab is Al48Sc16, with its lowest 32 atoms held, in a cell of 1.16 nm² by 25 Å, with a dipole correction. Its k-mesh is 2×2 shifted for structures and 3×3 shifted for energies, which are extrapolated from a Gaussian smearing of 0.2 eV. Each energy had a search for lower electronic states. rev-vdW-DF2's also tested for a magnet, and the other methods have spin only where it found one. Free molecules and solids were relaxed in rev-vdW-DF2 too, in cells and meshes of their own, and each method has one cutoff for them and the slab. Atoms count as bonded within 1.22 times the sum of their covalent radii plus 0.1 Å, and hollows of different stacking aren't told apart. Wavenumbers are with the slab held still, so by the reduced mass the stretch of a bond to one of its atoms is too low, by up to about half where that atom is much the lighter.", "search": "The learned potential PET-MAD relaxed 112 starts, which were made by docking it at random sites. It then tried 96 changes to the lowest. Another learned potential relaxed 144 more starts. DFT relaxed 5 of the proposed structures.", "known_errors": ["Against 9 binding energies of H, O and small molecules on Ru, Rh and Ir, derived from measurements, the mean absolute error was 0.33 eV (29% of the mean size) in rev-vdW-DF2, 0.49 (43%) in r²SCAN+rVV10, 0.33 (29%) in optB88-vdW and 0.29 (25%) in RPBE. In rev-vdW-DF2, all of them were too strong. RPBE's error is mostly that of NH₃ and two alkanes, which it binds too weakly or not at all. In rev-vdW-DF2, 7 differences between them of over 0.2 eV (0.61 on average) were 25% off, and 100% had the right sign. So rev-vdW-DF2 missed our pass mark (0.2 eV and 25%, with differences under 50% off and 85% right in sign). Trends between faces are barely tested. No measured case had a halogen, a precursor or a large ligand, or was on Mo or a compound.", "In all 26 whole reactions that were checked against tabulated enthalpies (of metal halides, carbonyls and RuO₄), all four methods put the way from the gaseous precursor to the film too far uphill, by a mean 1.6 to 1.9 eV a molecule (47% to 57% of the mean size). Their spread doesn't show this error, and how it's shared among the steps is unknown.", "A random 75 early fragments were searched again, about three times as hard and from another seed. In rev-vdW-DF2 that found a state over 0.1 eV lower (3% of a mean formation energy) in 6 of them, by at most 0.8 eV. The larger ones among them had had about 50 to 65 starts on PET-MAD, where later ones have 112."], "first_starts_that_became_something_else_on_PET-MAD": {"Al(N(CH3)2)* + Cl*": 7}, "formation_energy_eV": {"reaction": "Al(solid) + 2 CH4(g) + NH3(g) + HCl(g) → Al(N(CH3)2)Cl* + 3 H2(g)", "rev-vdW-DF2": -0.88, "r²SCAN+rVV10": -0.73, "optB88-vdW": -1.14, "RPBE": 0.43, "range": "1.57 eV, 197% of their mean size (0.41 eV without RPBE)", "signs": "differ, but only by RPBE's"}, "in_rev-vdW-DF2": {"bonded": "Al to 2 Al and 1 Sc; N to 1 Sc", "bonds_to_the_slab_Å": {"Al1–Al(s)": [2.67, 2.67], "Al1–Sc(s)": [2.85], "N6–Sc(s)": [2.35]}, "own_bonds_Å": {"Al1–N6": 1.9, "C2–N6": 1.48, "N6–C7": 1.48, "Al1–Cl11": 2.13}, "bader_charge_e": -0.41, "bader_charges_e": {"Al1": 1.23, "C2": 0.3, "N6": -1.4, "C7": 0.3, "Cl11": -0.82}, "work_function_eV": {"clean": 4.43, "with_it": 4.51}, "d_band_centre_of_the_bonded_atoms_when_clean_eV": 1.95, "largest_move_of_a_slab_atom_Å": 0.25, "wavenumbers_cm-1": "39 52 64 96 106 158 163 164 236 259 262 332 418 495 554 897 1021 1074 1089 1126 1206 1384 1411 1417 1432 1435 1450 2874 2880 2925 2931 2973 2975", "poses_and_their_eV_above_it_on_the_structures_mesh": [["Al to 2 Al and 1 Sc; N to 1 Sc", 0.0], ["Al to 2 Al and 1 Sc; N to 1 Sc", 0.02], ["Al to 3 Al and 1 Sc; N to 1 Al", 0.08], ["Al to 2 Al and 1 Sc; Cl to 1 Sc", 0.23]], "structure_Å": "Al1 0.00 0.00 2.05; C2 2.65 -0.12 3.11; H3 3.64 -0.59 3.03; H4 2.40 -0.01 4.18; H5 2.72 0.89 2.67; N6 1.63 -0.92 2.40; C7 1.48 -2.20 3.11; H8 1.26 -2.04 4.19; H9 0.67 -2.80 2.68; H10 2.41 -2.80 3.04; Cl11 -1.04 0.59 3.82; Sc(s) 1.77 -1.02 0.06; Al(s) -1.17 -1.10 -0.08; Al(s) 0.37 1.57 -0.07"}, "run_times": ["a search for a fragment's poses with the learned potential PET-MAD (75 atoms): 410 s on 16 vCPUs (AMD EPYC).", "relaxations with a learned potential, and not DFT (75 atoms): 25 s on one shared H100.", "rev-vdW-DF2 relaxation of a slab, 6 runs (64 to 75 atoms): 17 to 176 s each on 16 vCPUs (AMD EPYC).", "rev-vdW-DF2 single point on a slab, with a search for lower electronic states, 3 runs (64 to 75 atoms): 14 to 118 s each on 16 vCPUs (AMD EPYC).", "r²SCAN+rVV10 single point on a slab, with a search for lower electronic states, 2 runs (64 to 75 atoms): 59 to 66 s each on 16 vCPUs (AMD EPYC).", "optB88-vdW single point on a slab, with a search for lower electronic states, 2 runs (64 to 75 atoms): 23 to 42 s each on 16 vCPUs (AMD EPYC).", "RPBE single point on a slab, with a search for lower electronic states, 2 runs (64 to 75 atoms): 12 to 17 s each on 16 vCPUs (AMD EPYC).", "rev-vdW-DF2 force constants of an adsorbate by finite differences in the DFT code, 2 runs (75 atoms): 313 to 380 s each on 16 vCPUs (AMD EPYC)."]}